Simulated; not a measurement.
{"formula": "Ti4Cr2Ge5", "space_group": "Ibam", "property": "pair of antisites", "of": {"defect": "Cr and Ti on each other's sites", "charge": 0}, "method": {"name": "r²SCAN supercell, relaxed in a fixed cell", "program": "dft", "known_error": "It wasn't checked against measurement; in our tests larger cells changed it by up to 0.52 eV, and may change it by more where the two atoms aren't neighbours or leave their sites."}, "notes": ["Two nearby atoms of unlike elements, from among Cr, Ge and Ti, were exchanged in an antiferromagnetic supercell of 88 atoms that repeats every 9.4 Å, and all atoms were relaxed in the fixed cell.", "An element's sites are numbered in the order in which the structure lists them.", "The remaining notes are on the crystal's structure and ground state.", "r²SCAN can give a metal moments that are too large, or that the real one lacks, and can choose the wrong order."], "values": {"energy_to_exchange_two_nearby_atoms_eV": 0.2}, "structure": {"cell": {"a": 7.903, "b": 16.605, "c": 5.074}, "sites": [["Ti", "8j", 0.108, 0.1421, 0], ["Ti", "8j", 0.2406, 0.4368, 0], ["Cr", "8g", 0, 0.3076, 0.25], ["Ge", "4a", 0, 0, 0.25], ["Ge", "8j", 0.0956, 0.5706, 0], ["Ge", "8j", 0.2003, 0.7869, 0]], "relaxed_in": "r²SCAN", "starting_structure": "a calculated one from the Materials Project"}, "ground_state": {"method": "r²SCAN", "program": "dft", "energy_above_hull_meV_per_atom": 0, "magnetic_order": "antiferromagnetic"}, "notes_on_the_results": {"notes": ["The cheapest pair is Cr–Ti2 (3.13 Å), whose exchange takes 0.20 eV.", "The mean distance to the atoms that were nearest to each site goes from 2.58 to 2.61 Å with Ti on Cr's site (2 Cr and 6 Ge, which end at 2.54 to 2.72 Å) and from 2.65 to 2.63 Å with Cr on Ti2's site (7 Ge, which end at 2.47 to 2.82 Å).", "The exchanged atoms' moments: Ti +0.3 μB, against +0.0 on its own site; Cr +2.6 μB, against +2.4 on its own site. Each is counted in a sphere whose size follows the atom's shortest bond, so part of a change can come from that. It has a net moment of 1.09 μB.", "A learned potential (PET-OMat) gave DFT its first guesses, and found no other low minimum by pushing the atoms around this pair, leaving aside any in which it goes back. Also relaxed: Cr–Ti1 (3.14 Å), 0.25 eV higher; Cr–Ti1 (3.45 Å), 0.32 eV higher. That comparison is only on the relaxation's coarser k-points. Further pairs were relaxed only with that potential, which puts Cr–Ge3 (2.56 Å), Ge3–Ti1 (2.71 Å), Cr–Ge3 (2.71 Å) and 14 more higher, though it can misrank them."]}, "run_times": {"this_property": ["The learned potential PET-OMat, relaxations of a supercell with an antisite pair (88 atoms, 20 defect positions): 41 s on 16 vCPUs (Intel Xeon).", "r²SCAN relaxation in a fixed cell, 4 runs (88 atoms, 16 k-points, spin-polarised): from 4.1 min (4 steps) to 8.0 min (5 steps) on 16 vCPUs (Intel Xeon), summing to 23 min.", "r²SCAN single point, 11 runs (spin-polarised): from 24 s (44 atoms, 32 k-points) to 8.2 min (88 atoms, 16 k-points) on 16 vCPUs (Intel Xeon), summing to 47 min.", "r²SCAN single point (88 atoms, 108 k-points, spin-polarised): 12 min on 32 vCPUs (Intel Xeon).", "Together these used 25 vCPU-hours.", "Its runs, timed or not, include those on the perfect crystal."]}}